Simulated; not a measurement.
{"formula": "Th2Ge", "space_group": "I4/mcm", "property": "plasma frequency and Fermi velocity", "method": {"name": "r²SCAN", "program": "The DFT code and BoltzTraP2 26.3.1", "known_error": "In our tests on 28 metals, its plasma frequencies missed the measured ones by 13% in the median and were mostly too high, most of all in the magnets Fe and FeSn, at 1.7 and 2.6 times the measured."}, "notes": ["BoltzTraP2 interpolated the bands from 288 irreducible k-points. The sums over the Fermi surface are at 300 K, without spin–orbit coupling. The plasma frequency is Drude's, unscreened. All electrons are taken to have one mean free path λ, which isn't calculated. Correlations that make electrons heavier are left out."], "structure": {"cell": {"a": 7.429, "c": 6.084}, "sites": [["Th", "8h", 0.1636, 0.6636, 0], ["Ge", "4a", 0, 0, 0.25]], "relaxed_in": "r²SCAN", "starting_structure": "a calculated one from the Materials Project"}, "values": {"plasma_frequency_eV": 3.83, "rms_fermi_velocity_1e5_m_per_s": 5.13, "resistivity_times_mean_free_path_1e-16_ohm_m2": 18.0, "lowest_plasma_frequency_eV": 3.44, "highest_plasma_frequency_eV": 4.52, "resistivity_times_mean_free_path_along_best_axis_1e-16_ohm_m2": 13.9, "resistivity_times_mean_free_path_along_worst_axis_1e-16_ohm_m2": 21.2}, "ground_state": {"method": "r²SCAN", "program": "dft", "energy_above_hull_meV_per_atom": 0, "magnetic_order": "none"}, "notes_on_the_results": {"notes": ["The plasma frequency is 3.44 eV in the ab plane and 4.52 along c, with a root mean square of 3.83. On their own k-mesh, these sums have 0.60 states per eV and atom at the Fermi level.", "The resistivity times λ is 21.2 × 10⁻¹⁶ Ω m² in the ab plane and 13.9 along c, with a harmonic mean of 18.0."]}, "run_times": {"this_property": ["r²SCAN single point with band energies, 2 runs (6 atoms, 256 k-points): 10 s (bands at 59 k-points) and 14 s (bands at 126 k-points) on 4 vCPUs (AMD EPYC).", "r²SCAN single point with band energies, 3 runs (6 atoms, 256 k-points): from 11 s (bands at 320 k-points) to 19 s (bands at 288 k-points) on 16 vCPUs, summing to 42 s.", "BoltzTraP2, band interpolation and Boltzmann transport, 3 runs (6 atoms): from 6 s (7 bands, 59 irreducible k-points) to 8 s (8 bands, 288 irreducible k-points) on 4 vCPUs (AMD EPYC), summing to 20 s.", "Together these used 14 vCPU-minutes."]}}